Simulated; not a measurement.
{"formula": "NaIn2UI6", "space_group": "R3", "property": "magnetic ground state among collinear orders", "method": {"name": "r²SCAN+U (U = 1 eV on uranium)", "program": "dft", "known_error": "On oxides and halides of Ce and uranium we have tested it on only two measured magnets, which are too few to give its error."}, "notes": ["The moments are spins alone, and a site's is that within a sphere whose radius is about 0.4 of its atom's shortest bond.", "The values with spin–orbit coupling rest on a further run, with no atom moved and the spins started along c. All the others leave it out. A small change in an actinide's spin doesn't show that the coupling matters little.", "The moments on uranium are the spins alone, without the orbital moment, which opposes the spin and is usually as large or larger. The real moments on uranium, and their order, may be quite different, or they may vanish.", "In our tests on UO₂, CeO₂ and CeF₃, the gap in r²SCAN+U was about 1 to 3 eV too narrow (against the measured gaps in Chen and Kaltsoyannis, J. Phys. Chem. C 126, 11426, 2022; Lukens et al., Chemical Science, 2023; and Itoh et al., Journal of Luminescence, 2009).", "With spin–orbit coupling a gap in r²SCAN+U is usually too narrow, so it needn't be nearer the real one than the gap without."], "caution": "Some of these results are doubtful; see the notes after them.", "values": {"magnetic_order": "ferromagnetic", "kind_of_order_is_decided_in_this_method": false, "net_moment_μB_per_formula_unit": 3.0, "magnetisation_T": 0.077, "site_moments_μB": {"U": 2.86}, "with_spin_orbit": {"sizes_of_spin_moments_μB": {"U": 2.75}, "net_spin_moment_μB_per_formula_unit": 2.9}, "without_it_on_the_same_k_points": {"sizes_of_spin_moments_μB": {"U": 2.86}, "net_spin_moment_μB_per_formula_unit": 3.0}, "list_of_orders": [{"order": "parallel spins", "energy_meV_per_magnetic_atom": 0}, {"order": "spins opposed in none of the U–U pairs at 8.52 Å and all at 8.70 Å", "energy_meV_per_magnetic_atom": 0.1}, {"order": "spins opposed in 2/3 of the U–U pairs at 8.52 Å and 1/3 at 8.70 Å", "energy_meV_per_magnetic_atom": 0.1}, {"order": "spins opposed in 2/3 of the U–U pairs at 8.52 Å and 2/3 at 8.70 Å", "energy_meV_per_magnetic_atom": 0.1}]}, "structure": {"cell": {"a": 8.522, "c": 21.516}, "sites": [["Na", "3a", 0, 0, 0], ["In", "3a", 0, 0, 0.2027], ["In", "3a", 0, 0, 0.7084], ["U", "3a", 0, 0, 0.5051], ["I", "9b", 0.0065, 0.6063, 0.761], ["I", "9b", 0.0223, 0.3979, 0.2625]], "relaxed_in": "r²SCAN+U (U = 1 eV on uranium)", "starting_structure": "a calculated one from the Alexandria database"}, "ground_state": {"method": "r²SCAN+U", "program": "dft", "energy_above_hull_meV_per_atom": 28}, "notes_on_the_results": {"notes": ["By their coarse meshes of k-points, the list's energies can be several meV off.", "The magnetic order is undecided, since the lowest states are too close to rank with confidence. One of them has opposed spins and no net moment, and the values are for another. The spins lie 8.5 Å or more apart and hardly couple, so they would be paramagnetic at all but the lowest temperatures.", "This is the lowest state found from five collinear starts. The list's distances and energies, per U, are from rougher runs with fewer k-points, on the structure relaxed from parallel spins. With the full k-points, and relaxed only where that promised a gain, the best other state lies 0.1 meV per U higher. The gap depends on the order: in r²SCAN+U and on the same k-points, another state, with opposed spins and no net moment, has a gap that is 0.10 eV wider. The list leaves out the state without moments, which lies at +2705.", "The electrons with a U may settle in several states, and this is the lowest that a search found in this cell."]}}